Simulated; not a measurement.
{"subject": "A step of wet etching: the Si–Si bond of Si(SiH₃)₂(OH)–SiH₃, attacked in water by HF₂⁻, with 2 further water molecules", "context": "The cluster is a free molecule that stands for one site of silicon, with no lattice to hold it. The etchant is met in buffered and dilute HF. Clusters and etchants are crossed systematically, so this needn't be a workable etch, and one step's rate isn't a film's etch rate.", "cluster_smiles": "O[Si:1]([SiH3])([SiH3])[SiH3:2]", "etchant_smiles": "[F-:3].F", "numbered_atoms": "1 is the centre, 2 leaves it, and 3 or an atom like it attacks. Protons on N, O, S and halogens are free to move, so the names are of the starting forms.", "total_charge": -1, "method": {"search": "A learned potential (OrbMol-v2), with a correction for the solvent that we fitted to DFT, searched at random for the complexes, intermediates and saddles, with protons passing directly or by way of the other molecules. It kept only paths on which the named etchant breaks the named bond, though a water may bind the centre too, and which leave the cluster's other bonds whole. So an attack by another of the molecules, on another bond or on a capping group may be faster. Most of that search ran on a quicker network that we taught to copy the potential, which then refined the lowest. All structures are closed shells, so no path by way of radicals, or of the solid's own electrons and holes, was searched.", "structures_and_vibrations": "B3LYP-D4 in PySCF, in a C-PCM continuum of water with SMD's radii (but at least 2 Å for metals), then converged the lowest candidates, followed each saddle downhill to both its ends by relaxations in short steps, and gave the vibrations, by differences of its forces. Its basis is def2-SVP on H to F, and def2-TZVP on heavier atoms without the main groups' f functions, with diffuse functions on N, chalcogens and halogens. Every structure, vibration and energy here is from DFT or beyond. ", "energies": "Final energies are single points by PySCF, in the def2-TZVPD basis with density fitting, in SMD's continuum of water at 25 °C, with SMD18's radii for Br and I and at least 2 Å for each metal. Elements past Kr have def2's scalar-relativistic core potentials, and there is no other relativity, no spin–orbit coupling and no counterpoise correction. The second continuum is C-PCM, with 1.2 times the van der Waals radii (1.32 Å for H, and at least 2.4 Å for metals) and no surface tensions. The values in a vacuum are on the same structures. There most ions with two or more negative charges don't bind their last electrons, which only the basis holds in. CCSD(T) is a composite estimate of its basis limit in a vacuum, with ωB97M-V's solvation energy added: Hartree–Fock in quadruple zeta, MP2's correlation extrapolated from triple and quadruple zeta (both by PySCF), and Psi4's DLPNO-CCSD(T) less its local MP2 in triple zeta, with its normal cut-offs, but for a tight one on pairs and looser ones on triples. The bases are jun-cc-pV(n+d)Z for H, B to F and Al to Cl, cc-pwCVnZ for the d block, and aug-cc-pwCVnZ less its highest diffuse shell for the heavier p block, with core potentials from Cu on. The d block's outer cores and the heavier p block's d shells are correlated, and other cores are frozen. On 14 small reactions of ours, the local approximation was 0.014 eV (0.6% of their mean size) from canonical CCSD(T) on average, and at most 0.04 eV (3%), and bound every complex a little too weakly.", "charges_and_bond_orders": "Charges, Wiberg's bond orders (both in intrinsic atomic orbitals) and frontier levels are ωB97M-V's in SMD. Atoms are numbered by their lines in that point's own structure, and angles are in degrees.", "free_energies": "A free energy adds to each method's energy the zero-point and thermal terms of a rigid rotor and harmonic oscillator, with Grimme's free-rotor entropy for soft modes, at 1 mol/L. Each state is the lowest arrangement that was found for it, with no symmetry number or entropy of conformers, so values are for one bond. Changes of conformer and of hydrogen bonds, the moves of protons away from an intermediate's centre or within the reactants' and products' complexes, and a metal's uptake of water are all taken to be fast.", "barriers_and_rates": "The barrier is the largest rise in free energy along the path, from the separate reactants, their complex, or any intermediate that is reached before that rise's top. B3LYP-D4, with estimated thermal terms, judges which minima off the path are so reached. But where such a minimum seemed deep enough to raise the barrier, and its way in lay within about 30 kJ/mol of that top, ωB97M-V at 25 °C settles it for all methods. Every method's barrier is along the path that is lowest by ωB97M-V, which needn't be its own lowest. Rates are Eyring's, with no tunnelling or recrossing. The continuum is that of pure water at 25 °C at every temperature, which is a rough stand-in for a hot or concentrated bath, and its own entropy is counted in the energy. Bringing molecules together costs a gas's entropy here, so a barrier from the separate reactants probably grows too fast with temperature, by roughly 15 kJ/mol in 100 K, and these rates give no reliable activation energy."}, "known_errors": "These calculations missed their check against measurements, in every method. On 31 measured rates of molecules in water, ωB97M-V's barriers are 13 kJ/mol (17%) off on average, which is over a hundredfold in rate. It orders 49 of 53 clearly different pairs of molecules' rates rightly, but its differences are about as far off as the measured ones are large. Against 19 etch rates of Si, Ge and their compounds, each taken as one site's barrier, it's 27 kJ/mol (30%) off, and orders only 16 of 21 clear pairs rightly, so it doesn't predict selectivities. Its 22 activation energies are 30 kJ/mol (51%) too low on average. No molecule tested an oxidation, fluoride's attack on Si, or any bond of Si or Ge but Si–O, and nothing tested HfO₂, ZrO₂, a low-k film or any III–V compound but AlN. For Si–Si and Si–H bonds, ωB97M-V's barriers are 4 kJ/mol (5%) off on average against five etch rates of silicon, in baths with no oxidant. In our own tests, three new searches in place of the one, with an earlier and less thorough way of following them up, moved 102 barriers by 4 kJ/mol (6%) on average, 13 of them by over 10, and by at most 26. Converging and vibrating the structures again in a triple-zeta basis on every atom moved 21 smaller cases' barriers by 1.2 kJ/mol (1.4%) on average, and by at most 4. The forces leave out the grid's response. Adding it, on a finer grid, moved 34 structures' free energies by 0.3 kJ/mol on average (0.4% of a typical barrier), and by at most 3.", "separate_reactants": {"about": "The zero of every level is the cluster alone at 1 mol/L, and the etchant together with its waters at 1 mol/L, each in the continuum. The etchant's waters are arranged as in a further search, for forms with fewer hydrogen bonds, whose softer vibrations lower the free energy. ", "cluster": {"centre": "Si2", "centre's_charge": 0.52, "centre's_neighbours": [{"atoms": "Si2–Si5", "group": "SiH₃, which leaves", "length_ang": 2.355, "bond_order": 0.95, "charge": 0.36}, {"atoms": "Si2–O1", "group": "OH", "length_ang": 1.682, "bond_order": 0.74, "charge": -0.9, "hydrogen_bonds_accepted": 0, "angle_from_the_leaving_atom": 111}, {"atoms": "Si2–Si3", "group": "SiH₃", "length_ang": 2.348, "bond_order": 0.97, "charge": 0.39, "angle_from_the_leaving_atom": 110}, {"atoms": "Si2–Si4", "group": "SiH₃", "length_ang": 2.355, "bond_order": 0.95, "charge": 0.36, "angle_from_the_leaving_atom": 109}], "highest_filled_eV": -9.275, "lowest_empty_eV": 0.667}, "etchant_with_its_waters": {"molecules": "HF₂⁻ + 2 H₂O", "highest_filled_eV": -11.267, "imaginary_modes_counted_as_real_per_cm": ["16i", "4i"]}}, "mechanism": "associative: the centre takes a new group, and the bond breaks afterwards", "lowest_path_found": [{"point": "the reactants' complex", "molecules": "Si₄H₁₀O + HF₂⁻ + 2 H₂O", "free_energy_at_25_C_kJ_per_mol": {"ωB97M-V": 27.7, "PBE0-D3(BJ)": 23.9, "r²SCAN-D4": 20.7, "LC-ωPBE-D3(BJ)": 30.0, "CCSD(T)": 30.8, "ωB97M-V in C-PCM": 26.4}, "energy_without_thermal_terms_by_ωB97M-V_kJ_per_mol": -39.0, "centre": "Si2", "centre's_charge": 0.51, "centre's_neighbours": [{"atoms": "Si2–Si5", "group": "SiH₃, which leaves", "length_ang": 2.348, "bond_order": 0.97, "charge": 0.38}, {"atoms": "Si2–O1", "group": "OH", "length_ang": 1.672, "bond_order": 0.75, "charge": -0.9, "hydrogen_bonds_accepted": 1, "angle_from_the_leaving_atom": 107}, {"atoms": "Si2–Si3", "group": "SiH₃", "length_ang": 2.355, "bond_order": 0.95, "charge": 0.36, "angle_from_the_leaving_atom": 109}, {"atoms": "Si2–Si4", "group": "SiH₃", "length_ang": 2.355, "bond_order": 0.95, "charge": 0.35, "angle_from_the_leaving_atom": 109}]}, {"point": "saddle 1", "what": "Between the two ends of its descents, Si2–F6 forms, H20 moves from O8 to F7 and H21 moves from F6 to O8.", "unstable_mode_per_cm": "320i", "that_mode_mostly_changes": ["F7–H20", "F6–H21", "O8–H20", "O8–H21"], "free_energy_at_25_C_kJ_per_mol": {"ωB97M-V": 64.0, "PBE0-D3(BJ)": 71.4, "r²SCAN-D4": 57.4, "LC-ωPBE-D3(BJ)": 69.0, "CCSD(T)": 80.0, "ωB97M-V in C-PCM": 66.2}, "energy_without_thermal_terms_by_ωB97M-V_kJ_per_mol": -2.9, "centre": "Si2", "centre's_charge": 0.49, "centre's_neighbours": [{"atoms": "Si2–Si5", "group": "SiH₃, which leaves", "length_ang": 2.358, "bond_order": 0.96, "charge": 0.37}, {"atoms": "Si2–O1", "group": "OH", "length_ang": 1.714, "bond_order": 0.67, "charge": -0.9, "hydrogen_bonds_accepted": 1, "angle_from_the_leaving_atom": 103}, {"atoms": "Si2–Si3", "group": "SiH₃", "length_ang": 2.344, "bond_order": 0.97, "charge": 0.41, "angle_from_the_leaving_atom": 128}, {"atoms": "Si2–Si4", "group": "SiH₃", "length_ang": 2.356, "bond_order": 0.95, "charge": 0.38, "angle_from_the_leaving_atom": 106}, {"atoms": "Si2–F6", "group": "F", "length_ang": 2.686, "bond_order": 0.07, "charge": -0.68, "hydrogen_bonds_accepted": 1, "angle_from_the_leaving_atom": 81}], "other_changing_bonds": [{"atoms": "F6–H21", "length_ang": 1.24, "bond_order": 0.32}, {"atoms": "F7–H20", "length_ang": 1.209, "bond_order": 0.35}, {"atoms": "O8–H20", "length_ang": 1.149, "bond_order": 0.49}, {"atoms": "O8–H21", "length_ang": 1.127, "bond_order": 0.51}]}, {"point": "intermediate 1", "what": "an adduct", "molecules": "Si₄H₁₀OF⁻ + HF + 2 H₂O", "free_energy_at_25_C_kJ_per_mol": {"ωB97M-V": 40.9, "PBE0-D3(BJ)": 51.4, "r²SCAN-D4": 45.4, "LC-ωPBE-D3(BJ)": 47.9, "CCSD(T)": 51.1, "ωB97M-V in C-PCM": 42.4}, "energy_without_thermal_terms_by_ωB97M-V_kJ_per_mol": -22.6, "centre": "Si2", "centre's_charge": 0.55, "centre's_neighbours": [{"atoms": "Si2–Si5", "group": "SiH₃, which leaves", "length_ang": 2.35, "bond_order": 0.96, "charge": 0.37}, {"atoms": "Si2–O1", "group": "OH", "length_ang": 1.884, "bond_order": 0.45, "charge": -0.82, "hydrogen_bonds_accepted": 2, "angle_from_the_leaving_atom": 95}, {"atoms": "Si2–Si3", "group": "SiH₃", "length_ang": 2.348, "bond_order": 0.96, "charge": 0.37, "angle_from_the_leaving_atom": 119}, {"atoms": "Si2–Si4", "group": "SiH₃", "length_ang": 2.347, "bond_order": 0.96, "charge": 0.37, "angle_from_the_leaving_atom": 120}, {"atoms": "Si2–F6", "group": "F", "length_ang": 1.891, "bond_order": 0.33, "charge": -0.66, "hydrogen_bonds_accepted": 1, "angle_from_the_leaving_atom": 86}], "imaginary_modes_counted_as_real_per_cm": ["4i"]}, {"point": "saddle 2", "what": "Between the two ends of its descents, Si2–Si5 breaks.", "unstable_mode_per_cm": "49i", "that_mode_mostly_changes": ["Si2–Si5"], "free_energy_at_25_C_kJ_per_mol": {"ωB97M-V": 82.7, "PBE0-D3(BJ)": 89.8, "r²SCAN-D4": 83.7, "LC-ωPBE-D3(BJ)": 106.5, "CCSD(T)": 91.9, "ωB97M-V in C-PCM": 78.5}, "energy_without_thermal_terms_by_ωB97M-V_kJ_per_mol": 19.0, "centre": "Si2", "centre's_charge": 1.11, "centre's_neighbours": [{"atoms": "Si2–Si5", "group": "SiH₃, which leaves", "length_ang": 3.751, "bond_order": 0.06, "charge": -0.26}, {"atoms": "Si2–O1", "group": "OH", "length_ang": 1.662, "bond_order": 0.72, "charge": -0.9, "hydrogen_bonds_accepted": 1, "angle_from_the_leaving_atom": 61}, {"atoms": "Si2–Si3", "group": "SiH₃", "length_ang": 2.359, "bond_order": 0.93, "charge": 0.33, "angle_from_the_leaving_atom": 86}, {"atoms": "Si2–Si4", "group": "SiH₃", "length_ang": 2.361, "bond_order": 0.93, "charge": 0.31, "angle_from_the_leaving_atom": 76}, {"atoms": "Si2–F6", "group": "F", "length_ang": 1.64, "bond_order": 0.61, "charge": -0.59, "hydrogen_bonds_accepted": 0, "angle_from_the_leaving_atom": 162}], "other_imaginary_modes_counted_as_real_per_cm": ["26i"]}, {"point": "intermediate 2", "what": "an intermediate with the bond broken and a new group on the centre", "molecules": "Si₃H₇OF + SiH₃⁻ + HF + 2 H₂O", "free_energy_at_25_C_kJ_per_mol": {"ωB97M-V": 74.6, "PBE0-D3(BJ)": 84.1, "r²SCAN-D4": 74.7, "LC-ωPBE-D3(BJ)": 98.8, "CCSD(T)": 89.1, "ωB97M-V in C-PCM": 71.4}, "energy_without_thermal_terms_by_ωB97M-V_kJ_per_mol": 6.6, "centre": "Si2", "centre's_charge": 1.1, "centre's_neighbours": [{"atoms": "Si2–Si5", "group": "SiH₃, which leaves", "length_ang": 4.097, "bond_order": 0, "charge": -0.26}, {"atoms": "Si2–O1", "group": "OH", "length_ang": 1.648, "bond_order": 0.79, "charge": -0.9, "hydrogen_bonds_accepted": 1, "angle_from_the_leaving_atom": 90}, {"atoms": "Si2–Si3", "group": "SiH₃", "length_ang": 2.36, "bond_order": 0.93, "charge": 0.32, "angle_from_the_leaving_atom": 69}, {"atoms": "Si2–Si4", "group": "SiH₃", "length_ang": 2.355, "bond_order": 0.95, "charge": 0.35, "angle_from_the_leaving_atom": 69}, {"atoms": "Si2–F6", "group": "F", "length_ang": 1.649, "bond_order": 0.58, "charge": -0.6, "hydrogen_bonds_accepted": 0, "angle_from_the_leaving_atom": 164}]}, {"point": "saddle 3", "what": "Between the two ends of its descents, H10 moves from O1 to Si5.", "unstable_mode_per_cm": "746i", "that_mode_mostly_changes": ["Si5–H10", "O1–H10"], "free_energy_at_25_C_kJ_per_mol": {"ωB97M-V": 71.3, "PBE0-D3(BJ)": 73.8, "r²SCAN-D4": 62.2, "LC-ωPBE-D3(BJ)": 91.2, "CCSD(T)": 80.6, "ωB97M-V in C-PCM": 67.8}, "energy_without_thermal_terms_by_ωB97M-V_kJ_per_mol": 18.3, "note": "By ωB97M-V, with the thermal terms, it lies under a neighbouring minimum, and so is no barrier from that side.", "centre": "Si2", "centre's_charge": 1.11, "centre's_neighbours": [{"atoms": "Si2–Si5", "group": "SiH₃, which leaves", "length_ang": 4.039, "bond_order": 0, "charge": -0.08}, {"atoms": "Si2–O1", "group": "OH", "length_ang": 1.628, "bond_order": 0.85, "charge": -0.94, "hydrogen_bonds_accepted": 1, "angle_from_the_leaving_atom": 44}, {"atoms": "Si2–Si3", "group": "SiH₃", "length_ang": 2.353, "bond_order": 0.94, "charge": 0.33, "angle_from_the_leaving_atom": 140}, {"atoms": "Si2–Si4", "group": "SiH₃", "length_ang": 2.362, "bond_order": 0.92, "charge": 0.29, "angle_from_the_leaving_atom": 70}, {"atoms": "Si2–F6", "group": "F", "length_ang": 1.649, "bond_order": 0.58, "charge": -0.6, "hydrogen_bonds_accepted": 0, "angle_from_the_leaving_atom": 111}], "other_changing_bonds": [{"atoms": "O1–H10", "length_ang": 1.155, "bond_order": 0.47}, {"atoms": "Si5–H10", "length_ang": 1.93, "bond_order": 0.44}], "other_imaginary_modes_counted_as_real_per_cm": ["9i"]}, {"point": "the products' complex", "molecules": "Si₃H₇OF₂⁻ + SiH₄ + 2 H₂O", "free_energy_at_25_C_kJ_per_mol": {"ωB97M-V": -89.4, "PBE0-D3(BJ)": -52.0, "r²SCAN-D4": -74.0, "LC-ωPBE-D3(BJ)": -64.5, "CCSD(T)": -75.7, "ωB97M-V in C-PCM": -86.6}, "energy_without_thermal_terms_by_ωB97M-V_kJ_per_mol": -158.4, "centre": "Si2", "centre's_charge": 1.18, "centre's_neighbours": [{"atoms": "Si2–Si5", "group": "SiH₄, which leaves", "length_ang": 4.255, "bond_order": 0, "charge": 0.58}, {"atoms": "Si2–O1", "group": "OH", "length_ang": 1.701, "bond_order": 0.68, "charge": -0.88, "hydrogen_bonds_accepted": 1}, {"atoms": "Si2–Si3", "group": "SiH₃", "length_ang": 2.357, "bond_order": 0.91, "charge": 0.28}, {"atoms": "Si2–Si4", "group": "SiH₃", "length_ang": 2.356, "bond_order": 0.91, "charge": 0.3}, {"atoms": "Si2–F6", "group": "F", "length_ang": 1.783, "bond_order": 0.42, "charge": -0.67, "hydrogen_bonds_accepted": 0}, {"atoms": "Si2–F7", "group": "F", "length_ang": 1.776, "bond_order": 0.41, "charge": -0.63, "hydrogen_bonds_accepted": 1}]}], "barrier": {"at_25_C_kJ_per_mol": {"ωB97M-V": 82.7, "PBE0-D3(BJ)": 89.8, "r²SCAN-D4": 83.7, "LC-ωPBE-D3(BJ)": 106.5, "CCSD(T)": 91.9, "ωB97M-V in C-PCM": 78.5}, "range_over_the_methods_kJ_per_mol": 28.0, "that_range_as_percent_of_ωB97M-V's_barrier": 34, "by_ωB97M-V_it_runs": "from the separate reactants to saddle 2", "its_parts_by_ωB97M-V_kJ_per_mol": {"energy_in_a_vacuum": -62.5, "the_continuum": 81.5, "zero_point_energy": 5.8, "thermal_enthalpy": -2.0, "minus_T_times_entropy": 60.0}, "the_same_rise_by_the_structures'_B3LYP-D4_kJ_per_mol": 103.9}, "rates": [{"celsius": 25, "barrier_by_ωB97M-V_kJ_per_mol": 82.7, "log10_of_the_rate_per_second_with_1_mol_per_L_of_etchant": {"ωB97M-V": -1.7, "PBE0-D3(BJ)": -2.9, "r²SCAN-D4": -1.9, "LC-ωPBE-D3(BJ)": -5.9, "CCSD(T)": -3.3, "ωB97M-V in C-PCM": -1.0}, "log10_of_the_dilute_rate_constant_from_the_separate_reactants_by_ωB97M-V_L_per_mol_s": -1.7}, {"celsius": 80, "barrier_by_ωB97M-V_kJ_per_mol": 93.9, "log10_of_the_rate_per_second_with_1_mol_per_L_of_etchant": {"ωB97M-V": -1.0, "PBE0-D3(BJ)": -2.1, "r²SCAN-D4": -1.2, "LC-ωPBE-D3(BJ)": -4.5, "CCSD(T)": -2.4, "ωB97M-V in C-PCM": -0.4}}], "net_reaction": {"about": "That bond's reaction with the neutral reagent, between separate molecules in the continuum with no explicit water, each at 1 mol/L but for water, which is pure. Against eight measured equilibria, ωB97M-V's net reactions are 28 kJ/mol (109%) too favourable for the four in which HF replaces a borate's OH, and 6 (47%) off on average for the rest. Against the NBS tables (Wagman et al., J. Phys. Chem. Ref. Data 11, Suppl. 2, 1982), ωB97M-V in SMD hydrates a lone HF 14 kJ/mol (43%) too weakly, and a water 4 kJ/mol (16%) too strongly, which by itself makes the side with HF too high.", "smiles": "F + O[Si]([SiH3])([SiH3])[SiH3] >> O[Si](F)([SiH3])[SiH3] + [SiH4]", "free_energy_at_25_C_kJ_per_mol": {"ωB97M-V": -133.3, "PBE0-D3(BJ)": -108.3, "r²SCAN-D4": -126.1, "LC-ωPBE-D3(BJ)": -116.9, "CCSD(T)": -126.3, "ωB97M-V in C-PCM": -134.7}, "energy_without_thermal_terms_by_ωB97M-V_kJ_per_mol": -126.2}, "starts_in_the_search": 9046, "series": ["Si–SiH₃, with OH or SiH₃ on the centre, in which what changes is the number of SiH₃ groups on the centre", "Si(OH)–SiH₃, with SiH₃ or GeH₃ on the centre, in which what changes is the number of GeH₃ groups on the centre", "M(OH) with three M′H₃ groups, one of which leaves, in which what changes is the elements M and M′", "Si(SiH₃)(OH)R–SiH₃, in which what changes is the group R on the centre", "Si(SiH₃)₂(OH)–SiH₃ with each etchant"], "structures_ang": {"the separate cluster": ["O 1.769 0.957 -0.796", "Si 0.400 0.199 -0.180", "Si 0.738 -2.098 -0.523", "Si 0.139 0.630 2.121", "Si -1.545 0.896 -1.312", "H 1.812 1.925 -0.749", "H 1.955 -2.570 0.191", "H -0.440 -2.839 0.001", "H 0.890 -2.403 -1.970", "H 1.317 0.153 2.893", "H -0.026 2.088 2.373", "H -1.073 -0.075 2.619", "H -1.761 2.358 -1.143", "H -2.724 0.178 -0.758", "H -1.449 0.602 -2.767"], "the reactants' complex": ["O -1.042 0.221 0.960", "Si 0.615 0.443 0.928", "Si 1.207 2.579 1.723", "Si 1.484 0.192 -1.247", "Si 1.558 -1.193 2.324", "F -2.358 0.581 -2.775", "F -2.347 1.632 -0.745", "O -1.681 -2.010 -2.576", "O -1.877 -2.366 0.203", "H -1.578 0.782 0.327", "H 2.686 2.732 1.686", "H 0.604 3.647 0.880", "H 0.747 2.779 3.124", "H 0.902 1.194 -2.180", "H 2.959 0.392 -1.208", "H 1.208 -1.165 -1.791", "H 1.009 -1.098 3.703", "H 1.294 -2.562 1.806", "H 3.030 -0.985 2.385", "H -2.354 1.094 -1.797", "H -1.901 -1.054 -2.681", "H -0.740 -2.073 -2.802", "H -1.811 -2.282 -0.775", "H -1.613 -1.481 0.529"], "saddle 1": ["O -2.363 0.105 0.535", "Si -0.822 -0.568 0.205", "Si 0.339 0.044 2.147", "Si -0.976 -2.918 0.126", "Si -0.406 0.127 -2.009", "F 1.782 -1.207 0.029", "F 1.161 2.576 -0.479", "O 2.798 0.881 -0.424", "O -1.271 2.909 0.632", "H -3.071 -0.052 -0.108", "H 1.434 1.026 1.974", "H -0.636 0.643 3.107", "H 0.888 -1.169 2.808", "H -0.197 -3.473 -1.014", "H -0.480 -3.565 1.373", "H -2.394 -3.343 -0.058", "H -0.990 1.469 -2.274", "H 0.997 0.103 -2.480", "H -1.169 -0.831 -2.866", "H 1.999 1.706 -0.456", "H 2.329 -0.124 -0.227", "H 3.213 0.842 -1.300", "H -0.397 2.743 0.205", "H -1.771 2.076 0.554"], "intermediate 1": ["O -1.386 1.046 -0.279", "Si -0.038 -0.270 -0.289", "Si -1.502 -2.063 -0.682", "Si 0.601 0.240 1.912", "Si 1.152 0.649 -2.094", "F 1.325 -1.579 -0.208", "F -0.751 3.335 0.178", "O 3.981 -1.235 0.037", "O -3.243 0.439 1.687", "H -1.919 1.073 -1.090", "H -1.004 -2.928 -1.788", "H -2.885 -1.637 -1.042", "H -1.609 -2.928 0.527", "H 2.017 0.702 1.945", "H 0.528 -0.982 2.761", "H -0.222 1.289 2.575", "H 2.449 1.221 -1.632", "H 1.482 -0.392 -3.109", "H 0.418 1.740 -2.797", "H -1.021 2.372 -0.015", "H 4.117 -0.280 -0.050", "H 3.007 -1.351 -0.047", "H -2.588 0.699 0.998", "H -2.910 0.841 2.502"], "saddle 2": ["O -0.851 -0.353 1.384", "Si 0.360 0.780 1.484", "Si -0.482 2.936 1.938", "Si 1.856 0.692 -0.341", "Si -1.904 0.781 -1.507", "F 1.183 0.286 2.814", "F 2.417 -2.853 1.168", "O 0.048 -2.847 0.617", "O -0.350 -2.584 -2.077", "H -1.373 -0.127 0.542", "H 0.522 3.733 2.696", "H -0.780 3.640 0.665", "H -1.727 2.848 2.746", "H 1.712 -0.569 -1.108", "H 1.593 1.842 -1.245", "H 3.261 0.797 0.144", "H -3.369 0.964 -1.880", "H -1.367 2.057 -2.136", "H -1.539 -0.153 -2.666", "H 1.435 -2.844 0.926", "H -0.076 -2.777 -0.365", "H -0.324 -2.003 0.968", "H 0.501 -2.544 -2.541", "H -0.748 -1.703 -2.224"], "intermediate 2": ["O -0.518 -0.435 -1.639", "Si 0.018 1.087 -1.304", "Si -1.070 1.990 0.585", "Si 2.369 1.088 -1.443", "Si 1.708 -0.303 2.160", "F -0.472 2.052 -2.549", "F -2.009 -2.813 0.952", "O 0.219 -2.441 0.208", "O -2.971 -0.979 -0.817", "H -1.474 -0.645 -1.416", "H -1.235 0.976 1.654", "H -0.321 3.159 1.113", "H -2.421 2.459 0.166", "H 2.960 -0.114 -0.808", "H 2.746 1.098 -2.885", "H 2.918 2.314 -0.812", "H 3.205 -0.286 2.456", "H 1.642 1.069 1.489", "H 1.227 0.147 3.537", "H -1.000 -2.658 0.645", "H 0.097 -1.839 -0.562", "H 0.710 -1.848 0.893", "H -3.558 -1.399 -1.466", "H -2.771 -1.680 -0.156"], "saddle 3": ["O -1.111 0.662 0.790", "Si 0.276 1.498 0.961", "Si 1.664 0.466 2.557", "Si 1.360 1.863 -1.106", "Si -2.193 0.556 -2.093", "F -0.075 2.997 1.554", "F 0.039 -3.112 2.824", "O -1.032 -2.049 0.926", "O 0.248 -2.200 -1.498", "H -1.562 0.671 -0.273", "H 2.799 1.359 2.914", "H 0.912 0.135 3.796", "H 2.219 -0.788 1.983", "H 2.708 2.446 -0.858", "H 1.546 0.567 -1.812", "H 0.614 2.793 -1.994", "H -2.117 1.743 -3.030", "H -1.453 -0.470 -2.942", "H -3.615 0.100 -2.348", "H -0.389 -2.651 2.030", "H -0.539 -2.187 0.078", "H -1.099 -1.063 0.997", "H 1.102 -1.742 -1.429", "H -0.303 -1.592 -2.026"], "the products' complex": ["O 1.335 2.137 -0.319", "Si 0.162 1.241 0.526", "Si -1.848 0.762 -0.609", "Si 0.559 0.688 2.781", "Si -0.576 -2.929 0.934", "F -0.601 2.745 1.106", "F 0.950 -0.243 -0.051", "O 1.086 -1.177 -2.583", "O 1.347 1.607 -3.088", "H 1.220 3.092 -0.200", "H -2.965 0.552 0.359", "H -2.253 1.918 -1.463", "H -1.820 -0.437 -1.493", "H 1.379 -0.535 3.010", "H -0.730 0.482 3.506", "H 1.252 1.811 3.482", "H 0.829 -2.970 1.403", "H -0.620 -2.912 -0.546", "H -1.280 -4.144 1.421", "H 1.007 -0.920 -1.638", "H 1.249 0.632 -3.065", "H 0.209 -1.516 -2.816", "H -1.262 -1.734 1.479", "H 1.370 1.851 -2.137"]}, "run_times": ["search by a learned potential (OrbMol-v2) plus a model of solvation (24 atoms): 556 s on 32 vCPUs (AMD EPYC).", "convergence of saddles, with the descents to their ends, by B3LYP-D4 in C-PCM water, in PySCF, 4 runs (24 atoms): 333 to 1,030 s each on 8 vCPUs (AMD EPYC).", "relaxation of the lowest candidates by B3LYP-D4 in C-PCM water, in PySCF, 4 runs (24 atoms): 158 to 400 s each on 8 vCPUs (AMD EPYC, Intel Xeon).", "vibrations by B3LYP-D4 in C-PCM water, in PySCF, 8 runs (15 to 24 atoms): 125 to 1,113 s each on 16 vCPUs (AMD EPYC, Intel Xeon).", "def2-TZVPD single points in PySCF, in four functionals in SMD water, and in ωB97M-V also in C-PCM and a vacuum, 13 runs (2 to 24 atoms): 11 to 718 s each on 4 vCPUs (AMD EPYC, Intel Xeon).", "search by a learned potential (OrbMol-v2) plus a model of solvation, 3 runs (9 to 15 atoms): 21 to 158 s each on 16 vCPUs (AMD EPYC, Intel Xeon).", "relaxation of the lowest candidates by B3LYP-D4 in C-PCM water, in PySCF, 5 runs (2 to 15 atoms): 12 to 141 s each on 4 vCPUs (AMD EPYC).", "vibrations by B3LYP-D4 in C-PCM water, in PySCF, 4 runs (2 to 12 atoms): 7 to 212 s each on 4 vCPUs (AMD EPYC).", "search by a learned potential (OrbMol-v2) plus a model of solvation, 2 runs (2 to 5 atoms): 11 to 16 s each on 4 vCPUs (AMD EPYC)."]}